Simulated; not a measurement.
{"formula": "CaTa2O6", "space_group": "Pnma", "property": "relaxed structure and ground state", "method": {"name": "LDA", "program": "dft", "in_general": "The crystal is relaxed with density functional theory in a plane-wave PAW code, using LDA, the local density approximation, with spin. DFT starts from a learned potential's guess (PET-MAD or PET-OMat) where that lies near the starting structure, and from the starting structure too where the guess goes far. A few collinear magnetic orders are tried wherever a moment survives, and the relaxation keeps the starting symmetry unless such an order lowers it. All this is at 0 K, for perfectly ordered crystals, without zero-point energy, spin–orbit coupling, a Hubbard U or long-range dispersion forces.", "caveats": ["Its PAW files were made for PBE, and in tests two programs' LDA formation energies typically differed by 0.01 eV per atom, and by 0.02 in oxides."]}, "structure": {"cell": {"a": 10.984, "b": 7.425, "c": 5.262}, "sites": [["Ca", "4c", 0.0429, 0.25, 0.0427], ["Ta", "8d", 0.1408, 0.5056, 0.5407], ["O", "4c", 0.1454, 0.25, 0.4445], ["O", "4c", 0.3791, 0.25, 0.1699], ["O", "8d", 0.0239, 0.5421, 0.2687], ["O", "8d", 0.2109, 0.0645, 0.8753]], "relaxed_in": "LDA", "starting_structure": "a measured one from the Crystallography Open Database", "before_relaxation": {"space_group": "Pnma", "cell": {"a": 11.068, "b": 7.505, "c": 5.378}, "sites": [["Ca", "4c", 0.042, 0.25, 0.04], ["Ta", "8d", 0.1412, 0.5056, 0.5376], ["O", "4c", 0.146, 0.25, 0.467], ["O", "4c", 0.378, 0.25, 0.162], ["O", "8d", 0.024, 0.535, 0.275], ["O", "8d", 0.213, 0.049, 0.883]]}}, "values": {"volume_Å3_per_atom": 11.92, "density_g_per_cm3": 7.71, "formation_energy_eV_per_atom": -3.364, "band_gap_eV": 3.66, "least_direct_gap_eV": 3.66, "magnetic_order": "none"}, "measured": ["Measured at an unlisted temperature: a = 11.068 Å, b = 7.505 Å and c = 5.378 Å (Acta Chemica Scandinavica, 1963; COD 9012587). The relaxed volume is 3.9% smaller. In the measured cell, the relaxed fractional coordinates put every atom within 0.13 Å of its measured place."], "notes_on_the_results": {"notes": ["Relaxed CaTa₂O₆: space group Pnma, 36 atoms in the primitive cell, 11.92 Å³ per atom, 7.71 g/cm³", "Neighbours: Ca has 8 O at 2.35 to 2.48 Å. Ta has 6 O at 1.90 to 2.10 Å [TaO₆ octahedron, uneven bonds, angles 79 to 101°]. O1 has 2 Ta at 1.96 Å (150° apart) and 1 Ca at 2.40 Å. O2 has 2 Ta at 1.95 Å (137° apart) and 1 Ca at 2.35 Å. O3 has 2 Ta at 1.94 and 2.10 Å (101° apart) and 2 Ca at 2.37 and 2.48 Å. O4 has 2 Ta at 1.90 and 1.99 Å (133° apart) and 1 Ca at 2.47 Å. The shortest Ta–Ta distance is 3.12 Å, Ca–Ta 3.41 Å and Ca–Ca 3.86 Å.", "Formation energy: −3.364 eV per atom, from fcc Ca (space group Fm-3m), bcc Ta (space group Im-3m) and O₂ molecules.", "Magnetism: no moments survive from a start with parallel spins.", "Band gap (LDA): 3.66 eV, direct, at Γ. The valence bands are as high at a point near k = (0, 0.29, 0), to within 0.01 eV. Here k is in the reciprocal axes of the conventional cell."]}, "run_times": {"this_calculation": ["The learned potential PET-MAD, first guess at the structure, which DFT may not use (36 atoms): 13 s on 4 vCPUs (AMD EPYC).", "LDA single point, 2 runs (36 atoms): 33 s (96 k-points) and 56 s (45 k-points, spin-polarised) on 4 vCPUs (Intel Xeon).", "LDA relaxation (36 atoms, 45 k-points, 8 steps): 32 s on 16 vCPUs (AMD EPYC).", "LDA single point with band energies (36 atoms, 45 k-points, bands at 53 k-points): 16 s on 16 vCPUs (AMD EPYC).", "LDA single point with band energies (36 atoms, 45 k-points, bands at 11 k-points): 16 s on 4 vCPUs (AMD EPYC).", "Together these used 21 vCPU-minutes."]}}